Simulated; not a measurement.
{"material": "Al₀.₃₇₅Ga₀.₆₂₅P₀.₅Sb₀.₅/Zn₀.₃₇₅Mg₀.₆₂₅S₀.₄₃₇₅Se₀.₅₆₂₅ on GaAs(110)", "family": "junctions between semiconductors of different families", "design": {"substrate": "GaAs", "face": "110", "first": "Al0.375Ga0.625P0.5Sb0.5", "second": "Zn0.375Mg0.625S0.4375Se0.5625"}, "junction": "Al₀.₃₇₅Ga₀.₆₂₅P₀.₅Sb₀.₅/Zn₀.₃₇₅Mg₀.₆₂₅S₀.₄₃₇₅Se₀.₅₆₂₅ on GaAs(110)", "substrate": "GaAs", "face": "110", "method": "VASP. Each layer is strained to the substrate's lattice and relaxed in r²SCAN+rVV10. Its band edges are HSE06's, plus the shift that spin–orbit coupling gives the valence edge in r²SCAN. A superlattice of the two, relaxed in r²SCAN, lines them up. An alloy's conduction edge is the centre of its lowest unfolded valley. Its valence edge comes from the centre of its cell's three top levels, split again by the standard three-band formula, with its parents' calculated splitting under this strain and the cell's own strength of spin–orbit coupling.", "check_against_measurements": {"summary": "Against 14 measured junctions between families, the barrier for holes missed by 0.38 eV on average and by up to 0.75. Ten have germanium or its tin alloy as one side, six of them from one laboratory, and all ten steps came out too large in size. Only two join a III–V to a II–VI, and both came out about 0.2 eV too small. The other two, with silicon and copper chloride, came out 0.6 eV too small, and silicon-rich layers were left out of these rules after that was seen. Ten were measured on (001), where the offset depends on the interface's make-up, and all were calculated on (110). Barriers for electrons missed by 0.34 on average, their changes were no better than predicting none, and the gaps weren't scored.", "properties": {"barrier for holes": {"bar": "missed, with values 0.38 eV off on average against a bar of 0.34, though its error in a change is 0.17 where predicting no change has 0.49", "least_change_taken_as_resolved": "0.65 eV"}}, "failed": {"barrier for electrons": "an error in a change of 0.34 eV, against a bar of 0.17 and 0.33 for predicting no change"}}, "limits": "The atoms are at rest and the interfaces abrupt. Each layer is taken as coherent and uniform, whether or not it could be grown so. This method's gaps are mostly too small, by up to about 0.3 eV in cubic III–V compounds, 0.5 in cubic II–VI ones and 0.9 in ZnO, so it can close a narrow gap that is really open. Real interfaces between families mix and dope each other, which is left out. Against the centre of the top levels in cells of 256 atoms, in r²SCAN without spin–orbit coupling, an alloy's valence edge was mostly within 0.04 eV, but up to 0.12 too low in alloys of very unlike anions, whose highest, partly localised level lay up to 0.18 above it. The small cell also mixes the valleys, so the conduction edge can lie 0.3 eV above the cell's lowest level, and is then uncertain by about 0.1.", "definition": "A barrier is the step in energy that a carrier meets in passing from the first layer into the second, as the mean of the superlattice's two interfaces. For electrons it is the second layer's conduction edge less the first's, and for holes the first layer's valence edge less the second's.", "barriers_eV": {"HSE06": {"electrons": 0.203, "holes": 1.974}, "HSE06 with spin–orbit coupling": {"electrons": 0.203, "holes": 1.998}}, "alignment_as_calculated": "of type I, with both carriers in the first layer, though its smaller barrier is near enough to zero for the method's error to change the type", "first_layer": {"material": "Al0.375Ga0.625P0.5Sb0.5", "cell": "one special quasirandom structure of 32 atoms", "unstrained_a_by_Vegards_law_A": 5.788, "mean_strain_in_plane_percent": -2.37, "strain_along_growth_axis_percent": 1.39, "mean_tensile_stress_in_plane_GPa": -3.4, "mean_bond_lengths_A": {"Al–P": 2.375, "Al–Sb": 2.601, "Ga–P": 2.371, "Ga–Sb": 2.595}, "band_gap_eV": {"HSE06": 1.185, "HSE06 with spin–orbit coupling": 1.083}, "HSE06_valleys_above_conduction_edge_eV": {"X": [0.42, 0.4, 0.0], "Δ": [0.41, 0.41, 0.05], "L": [0.79, 0.81, 0.35, 0.35], "Γ": [0.73]}, "splitting_of_top_two_valence_bands_from_its_parents_under_this_strain_eV": 0.158, "small_cells_own_highest_level_above_the_valence_edge_eV": 0.096, "structure_before_relaxing": {"cell_A": [[7.992, 0.0, 0.0], [0.0, 11.302, 0.0], [0.0, 0.0, 8.304]], "symbols": ["Al", "P", "Al", "Sb", "Ga", "P", "Al", "Sb", "Ga", "Sb", "Ga", "Sb", "Ga", "P", "Ga", "P", "Ga", "Sb", "Ga", "Sb", "Al", "P", "Al", "P", "Al", "Sb", "Ga", "P", "Ga", "Sb", "Ga", "P"], "positions_A": [[0.0, 0.0, 1.038], [0.0, 1.413, 3.114], [1.998, 2.826, 3.114], [1.998, 4.238, 1.038], [0.0, 0.0, 5.19], [0.0, 1.413, 7.266], [1.998, 2.826, 7.266], [1.998, 4.238, 5.19], [0.0, 5.651, 1.038], [0.0, 7.064, 3.114], [1.998, 8.476, 3.114], [1.998, 9.889, 1.038], [0.0, 5.651, 5.19], [0.0, 7.064, 7.266], [1.998, 8.476, 7.266], [1.998, 9.889, 5.19], [3.996, 0.0, 1.038], [3.996, 1.413, 3.114], [5.994, 2.826, 3.114], [5.994, 4.238, 1.038], [3.996, 0.0, 5.19], [3.996, 1.413, 7.266], [5.994, 2.826, 7.266], [5.994, 4.238, 5.19], [3.996, 5.651, 1.038], [3.996, 7.064, 3.114], [5.994, 8.476, 3.114], [5.994, 9.889, 1.038], [3.996, 5.651, 5.19], [3.996, 7.064, 7.266], [5.994, 8.476, 7.266], [5.994, 9.889, 5.19]]}, "structure_after_relaxing": {"cell_A": [[7.992, 0.0, 0.0], [0.0, 11.302, 0.0], [0.0, 0.0, 8.299]], "symbols": ["Al", "P", "Al", "Sb", "Ga", "P", "Al", "Sb", "Ga", "Sb", "Ga", "Sb", "Ga", "P", "Ga", "P", "Ga", "Sb", "Ga", "Sb", "Al", "P", "Al", "P", "Al", "Sb", "Ga", "P", "Ga", "Sb", "Ga", "P"], "positions_A": [[-0.141, 0.152, 1.032], [-0.08, 1.295, 3.164], [1.793, 2.68, 3.11], [1.924, 4.145, 0.973], [-0.023, 0.004, 5.202], [-0.042, 1.31, 7.217], [1.999, 2.517, 7.24], [1.965, 4.165, 5.229], [-0.015, 5.841, 0.851], [-0.038, 7.115, 3.143], [1.994, 8.657, 3.312], [1.977, 9.927, 1.013], [-0.145, 5.679, 5.342], [-0.066, 7.146, 7.195], [1.836, 8.502, 7.101], [1.948, 9.972, 5.256], [4.165, 0.008, 0.87], [4.029, 1.33, 3.132], [6.146, 2.838, 3.282], [6.045, 4.145, 1.012], [4.01, -0.127, 5.332], [4.056, 1.317, 7.201], [6.015, 2.678, 7.114], [6.07, 4.141, 5.25], [3.984, 5.679, 1.057], [4.053, 7.14, 3.19], [6.018, 8.796, 3.106], [6.059, 9.953, 0.983], [4.18, 5.507, 5.195], [4.027, 7.121, 7.207], [6.123, 8.647, 7.246], [6.036, 9.949, 5.225]]}}, "second_layer": {"material": "Zn0.375Mg0.625S0.4375Se0.5625", "cell": "one special quasirandom structure of 32 atoms", "unstrained_a_by_Vegards_law_A": 5.703, "mean_strain_in_plane_percent": -0.91, "strain_along_growth_axis_percent": 0.86, "mean_tensile_stress_in_plane_GPa": -0.8, "mean_bond_lengths_A": {"Mg–S": 2.444, "Mg–Se": 2.538, "Zn–S": 2.35, "Zn–Se": 2.455}, "band_gap_eV": {"HSE06": 3.362, "HSE06 with spin–orbit coupling": 3.284}, "HSE06_valleys_above_conduction_edge_eV": {"Γ": [0.0], "X": [0.8, 0.8, 0.72], "Δ": [0.97, 0.97, 0.91], "L": [1.53, 1.49, 1.45, 1.46]}, "splitting_of_top_two_valence_bands_from_its_parents_under_this_strain_eV": 0.058, "small_cells_own_highest_level_above_the_valence_edge_eV": -0.009, "structure_before_relaxing": {"cell_A": [[7.992, 0.0, 0.0], [0.0, 11.302, 0.0], [0.0, 0.0, 8.11]], "symbols": ["Zn", "Se", "Mg", "S", "Mg", "Se", "Zn", "Se", "Zn", "Se", "Mg", "S", "Zn", "S", "Mg", "S", "Mg", "Se", "Mg", "Se", "Mg", "S", "Zn", "Se", "Zn", "S", "Mg", "Se", "Mg", "S", "Mg", "Se"], "positions_A": [[0.0, 0.0, 1.014], [0.0, 1.413, 3.041], [1.998, 2.826, 3.041], [1.998, 4.238, 1.014], [0.0, 0.0, 5.069], [0.0, 1.413, 7.096], [1.998, 2.826, 7.096], [1.998, 4.238, 5.069], [0.0, 5.651, 1.014], [0.0, 7.064, 3.041], [1.998, 8.476, 3.041], [1.998, 9.889, 1.014], [0.0, 5.651, 5.069], [0.0, 7.064, 7.096], [1.998, 8.476, 7.096], [1.998, 9.889, 5.069], [3.996, 0.0, 1.014], [3.996, 1.413, 3.041], [5.994, 2.826, 3.041], [5.994, 4.238, 1.014], [3.996, 0.0, 5.069], [3.996, 1.413, 7.096], [5.994, 2.826, 7.096], [5.994, 4.238, 5.069], [3.996, 5.651, 1.014], [3.996, 7.064, 3.041], [5.994, 8.476, 3.041], [5.994, 9.889, 1.014], [3.996, 5.651, 5.069], [3.996, 7.064, 7.096], [5.994, 8.476, 7.096], [5.994, 9.889, 5.069]]}, "structure_after_relaxing": {"cell_A": [[7.992, 0.0, 0.0], [0.0, 11.302, 0.0], [0.0, 0.0, 8.134]], "symbols": ["Zn", "Se", "Mg", "S", "Mg", "Se", "Zn", "Se", "Zn", "Se", "Mg", "S", "Zn", "S", "Mg", "S", "Mg", "Se", "Mg", "Se", "Mg", "S", "Zn", "Se", "Zn", "S", "Mg", "Se", "Mg", "S", "Mg", "Se"], "positions_A": [[0.069, -0.034, 1.006], [0.043, 1.357, 3.001], [1.996, 2.963, 2.941], [2.018, 4.323, 0.918], [0.061, -0.034, 5.133], [0.026, 1.472, 7.204], [2.045, 2.889, 7.192], [1.976, 4.23, 5.15], [0.07, 5.633, 0.922], [0.034, 6.929, 3.038], [2.033, 8.522, 3.026], [1.961, 9.894, 0.987], [0.022, 5.656, 5.174], [0.041, 6.965, 7.124], [1.973, 8.457, 7.144], [2.02, 9.823, 5.117], [3.93, 0.039, 0.934], [3.969, 1.405, 3.058], [6.012, 2.865, 3.025], [5.97, 4.33, 0.947], [3.937, 0.03, 5.195], [3.972, 1.534, 7.137], [5.947, 2.827, 7.154], [6.026, 4.25, 5.161], [3.919, 5.704, 0.984], [3.945, 6.996, 2.964], [5.939, 8.389, 2.995], [6.034, 9.903, 0.971], [3.984, 5.761, 5.104], [3.948, 7.036, 7.193], [6.009, 8.305, 7.146], [5.972, 9.809, 5.106]]}}, "superlattice_before_relaxing": {"cell_A": [[7.992, 0.0, 0.0], [0.0, 11.302, 0.0], [0.0, 0.0, 32.867]], "symbols": ["Al", "P", "Al", "Sb", "Ga", "P", "Al", "Sb", "Ga", "Sb", "Ga", "Sb", "Ga", "P", "Ga", "P", "Ga", "Sb", "Ga", "Sb", "Al", "P", "Al", "P", "Al", "Sb", "Ga", "P", "Ga", "Sb", "Ga", "P", "Al", "P", "Al", "Sb", "Ga", "P", "Al", "Sb", "Ga", "Sb", "Ga", "Sb", "Ga", "P", "Ga", "P", "Ga", "Sb", "Ga", "Sb", "Al", "P", "Al", "P", "Al", "Sb", "Ga", "P", "Ga", "Sb", "Ga", "P", "Zn", "Se", "Mg", "S", "Mg", "Se", "Zn", "Se", "Zn", "Se", "Mg", "S", "Zn", "S", "Mg", "S", "Mg", "Se", "Mg", "Se", "Mg", "S", "Zn", "Se", "Zn", "S", "Mg", "Se", "Mg", "S", "Mg", "Se", "Zn", "Se", "Mg", "S", "Mg", "Se", "Zn", "Se", "Zn", "Se", "Mg", "S", "Zn", "S", "Mg", "S", "Mg", "Se", "Mg", "Se", "Mg", "S", "Zn", "Se", "Zn", "S", "Mg", "Se", "Mg", "S", "Mg", "Se"], "positions_A": [[7.85, 0.152, 1.032], [7.912, 1.295, 3.164], [1.793, 2.68, 3.11], [1.924, 4.145, 0.973], [7.969, 0.004, 5.202], [7.949, 1.31, 7.217], [1.999, 2.517, 7.24], [1.965, 4.165, 5.229], [7.977, 5.841, 0.851], [7.953, 7.115, 3.143], [1.994, 8.657, 3.312], [1.977, 9.927, 1.013], [7.846, 5.679, 5.342], [7.925, 7.146, 7.195], [1.836, 8.502, 7.101], [1.948, 9.972, 5.256], [4.165, 0.008, 0.87], [4.029, 1.33, 3.132], [6.146, 2.838, 3.282], [6.045, 4.145, 1.012], [4.01, 11.175, 5.332], [4.056, 1.317, 7.201], [6.015, 2.678, 7.114], [6.07, 4.141, 5.25], [3.984, 5.679, 1.057], [4.053, 7.14, 3.19], [6.018, 8.796, 3.106], [6.059, 9.953, 0.983], [4.18, 5.507, 5.195], [4.027, 7.121, 7.207], [6.123, 8.647, 7.246], [6.036, 9.949, 5.225], [7.85, 0.152, 9.331], [7.912, 1.295, 11.463], [1.793, 2.68, 11.409], [1.924, 4.145, 9.272], [7.969, 0.004, 13.501], [7.949, 1.31, 15.516], [1.999, 2.517, 15.539], [1.965, 4.165, 13.528], [7.977, 5.841, 9.15], [7.953, 7.115, 11.442], [1.994, 8.657, 11.611], [1.977, 9.927, 9.312], [7.846, 5.679, 13.641], [7.925, 7.146, 15.494], [1.836, 8.502, 15.4], [1.948, 9.972, 13.555], [4.165, 0.008, 9.169], [4.029, 1.33, 11.431], [6.146, 2.838, 11.581], [6.045, 4.145, 9.311], [4.01, 11.175, 13.631], [4.056, 1.317, 15.5], [6.015, 2.678, 15.413], [6.07, 4.141, 13.549], [3.984, 5.679, 9.356], [4.053, 7.14, 11.489], [6.018, 8.796, 11.405], [6.059, 9.953, 9.282], [4.18, 5.507, 13.494], [4.027, 7.121, 15.506], [6.123, 8.647, 15.545], [6.036, 9.949, 13.524], [0.069, 11.268, 17.604], [0.043, 1.357, 19.599], [1.996, 2.963, 19.539], [2.018, 4.323, 17.516], [0.061, 11.268, 21.731], [0.026, 1.472, 23.802], [2.045, 2.889, 23.79], [1.976, 4.23, 21.748], [0.07, 5.633, 17.519], [0.034, 6.929, 19.636], [2.033, 8.522, 19.624], [1.961, 9.894, 17.585], [0.022, 5.656, 21.772], [0.041, 6.965, 23.722], [1.973, 8.457, 23.742], [2.02, 9.823, 21.715], [3.93, 0.039, 17.532], [3.969, 1.405, 19.656], [6.012, 2.865, 19.623], [5.97, 4.33, 17.545], [3.937, 0.03, 21.793], [3.972, 1.534, 23.735], [5.947, 2.827, 23.752], [6.026, 4.25, 21.759], [3.919, 5.704, 17.582], [3.945, 6.996, 19.562], [5.939, 8.389, 19.593], [6.034, 9.903, 17.569], [3.984, 5.761, 21.702], [3.948, 7.036, 23.791], [6.009, 8.305, 23.744], [5.972, 9.809, 21.704], [0.069, 11.268, 25.738], [0.043, 1.357, 27.734], [1.996, 2.963, 27.673], [2.018, 4.323, 25.65], [0.061, 11.268, 29.865], [0.026, 1.472, 31.936], [2.045, 2.889, 31.924], [1.976, 4.23, 29.882], [0.07, 5.633, 25.654], [0.034, 6.929, 27.771], [2.033, 8.522, 27.758], [1.961, 9.894, 25.72], [0.022, 5.656, 29.907], [0.041, 6.965, 31.856], [1.973, 8.457, 31.876], [2.02, 9.823, 29.849], [3.93, 0.039, 25.666], [3.969, 1.405, 27.791], [6.012, 2.865, 27.757], [5.97, 4.33, 25.68], [3.937, 0.03, 29.927], [3.972, 1.534, 31.869], [5.947, 2.827, 31.886], [6.026, 4.25, 29.893], [3.919, 5.704, 25.716], [3.945, 6.996, 27.697], [5.939, 8.389, 27.727], [6.034, 9.903, 25.703], [3.984, 5.761, 29.837], [3.948, 7.036, 31.925], [6.009, 8.305, 31.879], [5.972, 9.809, 29.838]]}, "superlattice_after_relaxing": {"cell_A": [[7.992, 0.0, 0.0], [0.0, 11.302, 0.0], [0.0, 0.0, 32.867]], "symbols": ["Al", "P", "Al", "Sb", "Ga", "P", "Al", "Sb", "Ga", "Sb", "Ga", "Sb", "Ga", "P", "Ga", "P", "Ga", "Sb", "Ga", "Sb", "Al", "P", "Al", "P", "Al", "Sb", "Ga", "P", "Ga", "Sb", "Ga", "P", "Al", "P", "Al", "Sb", "Ga", "P", "Al", "Sb", "Ga", "Sb", "Ga", "Sb", "Ga", "P", "Ga", "P", "Ga", "Sb", "Ga", "Sb", "Al", "P", "Al", "P", "Al", "Sb", "Ga", "P", "Ga", "Sb", "Ga", "P", "Zn", "Se", "Mg", "S", "Mg", "Se", "Zn", "Se", "Zn", "Se", "Mg", "S", "Zn", "S", "Mg", "S", "Mg", "Se", "Mg", "Se", "Mg", "S", "Zn", "Se", "Zn", "S", "Mg", "Se", "Mg", "S", "Mg", "Se", "Zn", "Se", "Mg", "S", "Mg", "Se", "Zn", "Se", "Zn", "Se", "Mg", "S", "Zn", "S", "Mg", "S", "Mg", "Se", "Mg", "Se", "Mg", "S", "Zn", "Se", "Zn", "S", "Mg", "Se", "Mg", "S", "Mg", "Se"], "positions_A": [[7.861, 0.173, 1.218], [7.916, 1.46, 3.233], [1.804, 2.842, 3.139], [2.003, 4.23, 0.946], [7.974, 0.148, 5.264], [7.949, 1.456, 7.272], [1.995, 2.667, 7.295], [1.952, 4.304, 5.272], [7.99, 5.797, 0.954], [7.942, 7.245, 3.169], [1.999, 8.773, 3.399], [1.96, 9.945, 1.073], [7.835, 5.815, 5.371], [7.921, 7.271, 7.238], [1.832, 8.626, 7.18], [1.942, 10.094, 5.335], [4.112, 0.056, 1.031], [4.012, 1.471, 3.217], [6.118, 2.981, 3.348], [5.983, 4.226, 1.05], [3.999, 11.302, 5.4], [4.044, 1.459, 7.255], [6.006, 2.816, 7.181], [6.061, 4.273, 5.314], [3.991, 5.853, 0.938], [4.05, 7.254, 3.15], [5.998, 8.936, 3.222], [6.03, 10.043, 1.125], [4.171, 5.63, 5.178], [4.024, 7.241, 7.209], [6.118, 8.77, 7.304], [6.036, 10.09, 5.311], [7.85, 0.28, 9.368], [7.903, 1.42, 11.494], [1.795, 2.784, 11.47], [1.926, 4.279, 9.345], [7.982, 0.179, 13.553], [7.994, 1.481, 15.553], [2.005, 2.766, 15.667], [1.963, 4.292, 13.572], [7.975, 5.968, 9.19], [7.941, 7.269, 11.47], [1.996, 8.788, 11.694], [1.975, 10.053, 9.386], [7.867, 5.808, 13.639], [7.97, 7.171, 15.559], [1.852, 8.578, 15.43], [1.951, 10.116, 13.642], [4.156, 0.142, 9.209], [4.033, 1.448, 11.471], [6.139, 2.967, 11.65], [6.038, 4.28, 9.38], [3.998, 11.361, 13.709], [4.014, 1.514, 15.564], [6.005, 2.804, 15.503], [6.079, 4.269, 13.624], [3.982, 5.823, 9.383], [4.061, 7.28, 11.529], [6.009, 8.96, 11.432], [6.051, 10.093, 9.315], [4.173, 5.622, 13.521], [3.992, 7.13, 15.611], [6.113, 8.579, 15.383], [6.03, 10.101, 13.553], [0.061, 11.311, 17.37], [0.039, 1.207, 19.526], [1.962, 2.815, 19.555], [1.963, 4.196, 17.522], [0.061, 11.12, 21.649], [0.03, 1.317, 23.738], [2.047, 2.744, 23.751], [1.979, 4.112, 21.729], [0.063, 5.698, 17.4], [0.04, 6.814, 19.616], [2.021, 8.409, 19.536], [1.905, 9.817, 17.481], [0.019, 5.535, 21.741], [0.04, 6.852, 23.681], [1.979, 8.333, 23.662], [2.025, 9.697, 21.636], [3.925, -0.075, 17.477], [3.963, 1.288, 19.617], [6.031, 2.719, 19.578], [6.017, 4.222, 17.499], [3.931, -0.089, 21.74], [3.978, 1.39, 23.694], [5.956, 2.683, 23.694], [6.029, 4.116, 21.703], [3.916, 5.592, 17.656], [3.944, 6.888, 19.619], [5.954, 8.256, 19.513], [6.073, 9.848, 17.502], [3.993, 5.634, 21.716], [3.963, 6.929, 23.772], [6.019, 8.209, 23.693], [5.964, 9.684, 21.631], [0.076, 11.132, 25.693], [0.048, 1.213, 27.701], [1.986, 2.827, 27.621], [2.026, 4.186, 25.602], [0.058, 11.086, 29.809], [-0.017, 1.299, 31.894], [2.074, 2.659, 31.81], [1.982, 4.103, 29.813], [0.077, 5.497, 25.599], [0.046, 6.784, 27.722], [2.041, 8.372, 27.653], [1.974, 9.765, 25.641], [0.001, 5.512, 29.866], [-0.032, 6.951, 31.748], [1.972, 8.319, 31.725], [2.03, 9.682, 29.715], [3.945, -0.092, 25.631], [3.968, 1.282, 27.751], [6.024, 2.721, 27.702], [5.983, 4.183, 25.624], [3.945, -0.13, 29.86], [4.02, 1.302, 31.845], [5.927, 2.695, 31.853], [6.023, 4.096, 29.834], [3.936, 5.563, 25.671], [3.96, 6.861, 27.647], [5.96, 8.237, 27.708], [6.041, 9.764, 25.684], [4.011, 5.618, 29.764], [4.039, 7.007, 31.818], [6.037, 8.442, 32.032], [5.97, 9.666, 29.811]]}, "run_times": ["r²SCAN+rVV10 relaxation of a strained layer in VASP, 2 runs (32 atoms): 1,632 to 1,823 s each on 16 vCPUs (AMD EPYC).", "r²SCAN and HSE06 levels of a strained layer in VASP, 2 runs (32 atoms): 1,218 to 1,697 s each on 16 vCPUs (AMD EPYC).", "r²SCAN levels of a strained layer, without and with spin–orbit coupling, in VASP, 2 runs (32 atoms): 605 to 647 s each on 16 vCPUs (AMD EPYC, Intel Xeon).", "r²SCAN relaxation of the superlattice in VASP (128 atoms): 4,032 s on 60 vCPUs (AMD EPYC)."]}